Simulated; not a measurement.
{"formula": "Al4GeS7", "space_group": "Pmn2_1", "property": "orbital make-up of the electronic states", "method": {"name": "r²SCAN, with Löwdin's projections of the states", "program": "our DFT code", "known_error": "In our tests on 61 crystals, our DFT code and VASP agreed within 0.05 eV on a centre and 1 point on a share nine times in ten, but another choice of orbitals often changes a share by 10 to 60% of itself, and typically moves a centre by 0.1 eV, or by 0.3 for an early metal's d and 0.7 for a metal's p."}, "notes": ["Our DFT code projects the states on free atoms' orbitals, made orthogonal by Löwdin's method, and our own script averages over energy, so counts and shares are approximate.", "A shell's centre is the mean energy of the middle 80% of its filled states, over all its element's atoms, and its marks are the means around their 10% and 90% points. Its count includes its share of the bonds, so a formally empty shell has one too.", "Energies are from the valence-band top, and states are counted down to −17 eV. A shell may have gaps between its marks, so its centre is a mean and needn't be a level. Weight in a distant band can pull a mark far out, and the centre too.", "The shares of the highest filled and the lowest empty state are means over any states that are degenerate with them. Those within 0.3 eV can differ, since a flatter band nearby can outweigh that state.", "The rest of the states lies in shells that aren't named, such as most elements' outer s, or in no orbital, as between the atoms.", "The remaining notes are on the crystal's structure and ground state.", "The gap in r²SCAN is typically 20 to 30% too narrow, by our tests."], "structure": {"cell": {"a": 15.062, "b": 6.283, "c": 6.061}, "sites": [["Al", "4b", 0.1219, 0.1763, 0], ["Al", "4b", 0.2497, 0.3281, 0.4698], ["Ge", "2a", 0, 0.6766, 0.6667], ["S", "2a", 0, 0.324, 0.8476], ["S", "4b", 0.1165, 0.825, 0.9052], ["S", "4b", 0.1253, 0.1848, 0.3623], ["S", "4b", 0.2456, 0.3288, 0.8528]], "relaxed_in": "r²SCAN", "starting_structure": "a calculated one from the Alexandria database"}, "values": {"filled_shells": {"Al 3p": {"electrons_per_atom": 1.6, "centre_eV": null, "lower_mark_eV": null, "upper_mark_eV": -1.7}, "Ge 4s": {"electrons_per_atom": 1.8, "centre_eV": -6.05, "lower_mark_eV": -10.3, "upper_mark_eV": -0.8}, "Ge 4p": {"electrons_per_atom": 1.7, "centre_eV": null, "lower_mark_eV": null, "upper_mark_eV": -0.7}, "S 3p": {"electrons_per_atom": 4.7, "centre_eV": -2.34, "lower_mark_eV": -5.1, "upper_mark_eV": -0.4}}, "shares_within_0.3_eV_of_the_valence_band_top_percent": {"S 3p": 89, "Ge 4s": 3, "Ge 4p": 3, "Al 3p": 3, "the rest": 3}, "shares_within_0.3_eV_of_the_conduction_band_bottom_percent": {"Ge 4p": 44, "Al 3p": 19, "S 3p": 10, "Ge 4s": 1, "the rest": 25}, "shares_of_the_highest_filled_state_percent": {"S 3p": 90, "Ge 4s": 3, "Ge 4p": 3, "Al 3p": 2, "the rest": 2}, "shares_of_the_lowest_empty_state_percent": {"Ge 4p": 41, "Al 3p": 17, "S 3p": 11, "Ge 4s": 2, "the rest": 29}}, "ground_state": {"method": "r²SCAN", "program": "our DFT code", "energy_above_hull_meV_per_atom": 56, "magnetic_order": "none"}, "notes_on_the_results": {"notes": ["Part of Al 3p lies far down, among the s bands, which pull its lower mark down to −12.9 eV, and can pull its centre too, which comes out at −6.19 eV, so neither is given as a value.", "Part of Ge 4p lies far down, among the s bands, which pull its lower mark down to −10.9 eV, and can pull its centre too, which comes out at −3.38 eV, so neither is given as a value."]}, "run_times": {"this_property": ["Our DFT code, r²SCAN single point with density of states (24 atoms, 48 k-points, 324-point k-mesh for the density of states): 57 s on 16 vCPUs (AMD EPYC)."]}}